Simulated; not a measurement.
{"formula": "MnGeO4", "space_group": "Cmmm", "property": "orbital make-up of the electronic states", "method": {"name": "r²SCAN+U (U = 1.7 eV on Mn), with Löwdin's projections of the states", "program": "our DFT code", "known_error": "In our tests on eleven compounds of Cr to Ni, VASP's U, which acts on other orbitals than our DFT code's, gave the d states 1 to 9 points more of the valence edge, in one made the lowest empty state another band's, and moved the d states' centre up by up to 0.4 eV and the anion's p down by up to 0.6 in the five where those were compared, while another choice of orbitals often changes a share by 10 to 60% of itself."}, "notes": ["Our DFT code projects the states on free atoms' orbitals, made orthogonal by Löwdin's method, and our own script averages over energy, so counts and shares are approximate.", "A shell's centre is the mean energy of the middle 80% of its filled states, over all its element's atoms, and its marks are the means around their 10% and 90% points. Its count includes its share of the bonds, so a formally empty shell has one too.", "What a shell has below the lowest energy that is counted, as in the 2s bands of N, O and F, is left out, so its count can be short.", "Energies are from the valence-band top, and states are counted down to −12 eV, or −17 for Ge 4s. A shell may have gaps between its marks, so its centre is a mean and needn't be a level. Weight in a distant band can pull a mark far out, and the centre too.", "The U lowers the filled states of the shell that it acts on and raises the empty ones, so these figures depend on its size.", "The shares of the highest filled and the lowest empty state are means over any states that are degenerate with them. Those within 0.3 eV can differ, since a flatter band nearby can outweigh that state.", "The rest of the states lies in shells that aren't named, such as most elements' outer s, or in no orbital, as between the atoms. Most metals' empty p shells aren't projected on, so their neighbours' counts and shares take in part of that weight.", "The remaining notes are on the crystal's structure and ground state.", "In our tests on oxides, the gap in r²SCAN with a U missed measured ones by 0.5 eV on average, and was about as often too wide as too narrow.", "r²SCAN+U can choose the wrong magnetic order, or give one to a crystal that really has none."], "structure": {"cell": {"a": 6.216, "b": 6.245, "c": 2.875}, "sites": [["Mn", "2a", 0, 0, 0], ["Ge", "2c", 0.5, 0, 0.5], ["O", "4g", 0.3064, 0, 0], ["O", "4j", 0, 0.1948, 0.5]], "relaxed_in": "r²SCAN+U (U = 1.7 eV on Mn)", "starting_structure": "a guess, made by putting other elements into another crystal's structure, and relaxing or resizing it with learned potentials"}, "values": {"filled_shells": {"Mn 3d": {"electrons_per_atom": 4.8, "centre_eV": -4.41, "lower_mark_eV": -6.6, "upper_mark_eV": -1.8}, "Ge 4s": {"electrons_per_atom": 0.6, "centre_eV": -8.45, "lower_mark_eV": -9.3, "upper_mark_eV": -5.4}, "Ge 4p": {"electrons_per_atom": 0.9, "centre_eV": -5.36, "lower_mark_eV": -6.9, "upper_mark_eV": -3.0}, "O 2p": {"electrons_per_atom": 5.0, "centre_eV": -3.41, "lower_mark_eV": -6.9, "upper_mark_eV": -1.0}}, "shares_within_0.3_eV_of_the_valence_band_top_percent": {"O 2p": 96, "Mn 3d": 3, "the rest": 1}, "shares_within_0.3_eV_of_the_conduction_band_bottom_percent": {"Mn 3d": 61, "O 2p": 16, "Ge 4s": 8, "the rest": 15}, "shares_of_the_highest_filled_state_percent": {"O 2p": 99, "Mn 3d": 1}, "shares_of_the_lowest_empty_state_percent": {"Mn 3d": 64, "Ge 4s": 10, "O 2p": 9, "the rest": 16}}, "ground_state": {"method": "r²SCAN+U", "program": "our DFT code", "energy_above_hull_meV_per_atom": 0, "magnetic_order": "antiferromagnetic"}, "run_times": {"this_property": ["Our DFT code, r²SCAN+U single point with density of states (12 atoms, 144 k-points, 1,539-point k-mesh for the density of states, spin-polarised): 19 s on 16 vCPUs (AMD EPYC)."]}}